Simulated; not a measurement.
{"formula": "NdTa3O9", "space_group": "P2_1/m", "property": "refractive index and optical absorption", "method": {"name": "r²SCAN by independent particles, moved to HSE06's gap, without excitons, local fields, phonons or spin–orbit coupling", "program": "our DFT code"}, "notes": ["The 4f electrons of Nd are held in the core, so every transition from or to them is missing, and the real crystal can absorb light below these onsets.", "The onsets share the error of HSE06's gap. In our tests on 35 oxides of early transition metals to which it gave over 4 eV, HSE06's gap was always wider than the measured one, mostly an edge of absorption, by 1.0 eV on average.", "Coordinates of k are in the reciprocal axes of the conventional cell.", "The remaining notes are on the crystal's structure and ground state.", "Nd is calculated as trivalent, with its 4f electrons held in the core, so their moment and levels are left out. Its PAW file is pslibrary's, regenerated with an added f projector that was set by agreement with VASP.", "The gap in r²SCAN is usually too narrow, but the 4f levels that are left out, above all Pr's and Tb's, can really lie inside a wide gap, and make the real one narrower still.", "The ground state's values with spin–orbit coupling are our DFT code's without it, plus the changes that VASP finds in r²SCAN, since our DFT code can't add it with our PAW files that hold 4f electrons in the core."], "caution": "Some of these results are doubtful; see the notes after them.", "values": {"refractive_index_at_long_wavelengths": 2.12, "electronic_permittivity": 4.5, "refractive_index_at_589_nm": 2.17, "refractive_index_at_589_nm_by_polarisation": {"at 17° from c": 2.11, "at 20° from a": 2.19, "along b": 2.22}, "birefringence_at_long_wavelengths": 0.098, "birefringence_at_589_nm": 0.112, "abbe_number": 30, "onset_of_direct_absorption_at_1_per_μm_eV": 5.01, "onset_above_band_gap_eV": 0.2, "onset_of_direct_absorption_at_10_per_μm_eV": 5.15, "direct_absorption_at_589_nm_per_μm": 0, "efficiency_of_an_ideal_solar_cell_0.5_μm_thick_by_direct_absorption_percent": 0.0}, "structure": {"cell": {"a": 5.404, "b": 7.546, "c": 8.217, "beta": 92.43}, "sites": [["Nd", "2e", 0.0333, 0.25, 0.4341], ["Ta", "2a", 0, 0, 0], ["Ta", "4f", 0.4739, 0.0073, 0.6992], ["O", "2e", 0.0866, 0.25, 0.9842], ["O", "2e", 0.3523, 0.25, 0.6608], ["O", "2e", 0.441, 0.25, 0.3116], ["O", "4f", 0.1544, 0.5558, 0.7869], ["O", "4f", 0.2662, 0.5377, 0.467], ["O", "4f", 0.3179, 0.5495, 0.1217]], "relaxed_in": "r²SCAN", "starting_structure": "a measured one from the Crystallography Open Database"}, "ground_state": {"method": "r²SCAN", "program": "our DFT code", "energy_above_hull_meV_per_atom": 0, "magnetic_order_without_4f_moments": "none"}, "notes_on_the_results": {"notes": ["Every transition is moved up by 1.04 eV, which makes the least direct gap 4.99 eV, as in HSE06. The band gap in HSE06 is 4.81 eV, and without phonons nothing is absorbed between the two.", "The transition across r²SCAN's least direct gap, at the zone-boundary point k = (0, 0, 0.5), is forbidden or nearly so: its Kane energy 2|p|²/m is under 0.01 eV. The first transition at that point whose mean Kane energy is 1 eV or more lies 0.06 eV higher.", "Some polarisation reaches 1 per μm at 4.99 eV, and at 5.20 eV all of them do, a spread of 0.20 eV. The first polarisation lies along b and the last at 38° from a, 90° apart.", "Up to 12 eV, the mean ε₂, smoothed, has peaks of 6.6 at 6.6 eV and 4.6 at 11.2 eV.", "Spin–orbit coupling, which is left out, narrows the least direct gap by an estimated 0.07 eV, and may move the onsets by as much.", "The remaining notes are on the crystal's structure and ground state.", "Learned potentials relaxed some other structures of this formula and put them higher, and DFT didn't calculate them, so one may still be lower."], "on_the_method": {"known_error": "We have no test with 4f electrons held in the core, and in our tests on 54 other crystals with direct gaps over 1.2 eV, it missed the refractive index measured below the gap by 3% on average."}}, "run_times": {"this_property": ["Our DFT code, HSE06 single point with band energies (26 atoms, 16 k-points, bands at 8 k-points): 1.7 min on 16 vCPUs (AMD EPYC).", "Our DFT code, r²SCAN single point with independent-particle optics, 2 runs (26 atoms, 54 k-points): 43 s (1 k-point for the optics, 84 empty bands) and 16 min (114 empty bands) on 4 vCPUs (AMD EPYC).", "Together these used 93 vCPU-minutes."]}}